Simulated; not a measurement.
{"formula": "Ga4SnO7", "space_group": "Pmn2_1", "property": "point defect", "of": {"defect": "interstitial O"}, "method": {"name": "r²SCAN supercell at one k-point, searched from several starting structures in PBEsol, corrected for its size, and set against HSE06's band edges", "program": "VASP 6.6.1, with our DFT code for the band edges and the permittivity, and pydefect 0.10.1 for the correction"}, "notes": ["Charges from +2 to −2 were calculated, in a supercell of 96 atoms whose images lie 10.7 Å apart. There, at one mean-value k-point, away from Γ, VASP relaxed 16 defect structures with PBEsol, and then, with r²SCAN, the best at each charge that the defect held. A relaxation stops, often at its first step in the second functional, once it is predicted to gain under 4 meV more in the first or 8 meV in the second, and that gain is counted. One that runs out of steps may have up to 50 meV left. The size correction (after Kumagai and Oba) uses a static permittivity of 6.7 to 10.3 by axis.", "Only its likeliest places were calculated, so a lower one may have been missed. Only the nearest neighbours are listed, so longer bonds may be left out.", "The remaining notes are on the crystal's structure and ground state.", "The gap in r²SCAN is typically 20 to 30% too narrow, by our tests."], "caution": "Some of these results are doubtful; see the notes after them.", "structure": {"cell": {"a": 12.953, "b": 5.329, "c": 5.065}, "sites": [["Ga", "4b", 0.1195, 0.1704, 0], ["Ga", "4b", 0.2441, 0.681, 0.0185], ["Sn", "2a", 0, 0.6689, 0.3467], ["O", "2a", 0, 0.329, 0.1061], ["O", "4b", 0.1188, 0.8344, 0.0965], ["O", "4b", 0.1425, 0.1784, 0.651], ["O", "4b", 0.2253, 0.3591, 0.1608]], "relaxed_in": "r²SCAN", "starting_structure": "a calculated one from the Alexandria database"}, "values": {"stable_charges": null, "transition_levels": null, "formation_energy_with_fermi_level_at_valence_band_top_eV": null, "formation_energy_with_fermi_level_in_mid_gap_eV": null}, "ground_state": {"method": "r²SCAN", "program": "our DFT code", "energy_above_hull_meV_per_atom": 95, "magnetic_order": "none"}, "notes_on_the_results": {"notes": ["The band edges are HSE06's, by our DFT code, 3.9 eV apart. Aligned by the mean electrostatic potential, HSE06's valence-band top lies 0.45 eV below r²SCAN's, and its conduction-band bottom 0.35 eV above r²SCAN's, whose gap is 3.09 eV with the supercell's settings. These values leave out spin–orbit coupling, which hardly changes the ground state's gap. Unless it is said below, a deep level stays put while those edges move, so its depth changes by that edge's shift.", "The defect's levels aren't settled, since at a charge of +2 the whole cell rearranged. Started from the same rearrangement, the perfect supercell gains nothing that matters in PBEsol, so the rearrangement is the defect's own, and reaches too far for this cell.", "The study goes on without counting those runs of the defect, so none of the numbers below is settled. As the Fermi level rises through the gap, the defect's charge goes from +2 to 0, then −1, then −2. (+2/0) isn't settled: at a charge of +1, its electron might trap itself in so polar a crystal, and no distortion that would trap it was calculated. Whatever that state's energy, the charges +2 and 0 cross 0.13 eV above the valence-band top and 3.77 eV below the conduction-band bottom. The charge of 0 may not be stable at all, since the state at a charge of +1 may lie lower. (0/−1) isn't settled: it comes out 1.62 eV above the valence-band top and 2.28 eV below the conduction-band bottom, but would move towards the trapped hole's level by as much as that one is too deep. The crossing (0/−2) doesn't depend on that, and lies 1.78 eV above the valence-band top. (−1/−2) lies 1.94 eV above the valence-band top and 1.96 eV below the conduction-band bottom: its hole traps itself on and around one Sn (one with 3 O neighbours). That comes from the closed shell's own orbital, counted from the band edge, which avoids the self-interaction that spreads such a carrier. This level moves with that edge, so HSE06's shift is no part of its depth. In our tests a carrier that spreads this far over its neighbours came out 0.2 to 0.3 eV too deep in a cell of the usual size.", "At a charge of −2, it has 3 Ga at 2.03 to 2.09 Å and 1 Sn at 2.23 Å, and one O atom has moved 1.1 Å away from it. At a charge of 0, it has 1 Sn at 1.85 Å. At a charge of +2, it has 1 O at 1.47 Å, and one Ga atom has moved 1.3 Å off its site. At a charge of −1 the defect has the trapped hole. 40% of its orbital is on one Sn, with 27% in all on two O nearby. The Sn's 3 bonds to O, of 2.23 to 2.27 Å, shorten by between 0.09 and 0.17 Å.", "Formation energy, not settled: 2.60 eV with the Fermi level in mid-gap (2.68 eV at the valence-band top and −1.30 eV at the conduction-band bottom), under the conditions of growth that favour the defect most, with a chemical potential, counted from the element at 0 K, of −2.80 eV for O, in equilibrium with elemental Sn and solid SnO₂ from the Materials Project. Where the energy is below zero, the defect would form until it had moved the Fermi level. These energies put the crystal 95 meV per atom above its competing phases of other formulas, so it is taken as level with them, which narrows the chemical potentials' range or fixes them.", "At a charge of −1 the defect can capture an electron from the conduction-band bottom, which frees 1.96 eV. Its luminescence isn't settled, since its levels aren't, so these numbers are only for information. The atoms then move, by 9.0 amu^½ Å in mass-weighted distance, and give 0.94 eV to phonons, so the emission peaks at 1.02 eV. Of that relaxation, 0.28 eV is the correction for the cell's size, mostly for the ions' polarisation beyond it. The motion and its forces are only those within the cell. By the forces that set off that motion, the phonons' mean energy is 51 meV, and so the Huang–Rhys factor is 18. That makes the band 0.52 eV wide at half its height in the cold, and 0.59 eV at 300 K. The two states' parabolas cross 0.28 eV up, which is the classical barrier to capture without light. Any error in HSE06's gap passes into these energies.", "At a charge of +2 at least one starting structure didn't settle, or rearranged the whole cell, and is left out.", "These further numbers aren't settled. Another state at a charge of +2 isn't counted, since the whole cell rearranged. A state at a charge of +1 isn't counted, since this method can't put a further, loosely held hole on the same footing as the trapped first one. If they are counted, then by r²SCAN's own states, at +2, +1, 0, −1 and −2, without the trapped one, (+2/0) lies 0.67 eV above the valence-band top, and the metastable (+2/+1) lies 1.95 eV above the valence-band top."], "on_the_method": {"known_error": "This sort of defect wasn't checked systematically, but donors' levels deeper than 0.1 eV were 0.4 eV from measured ones on average, and anion vacancies' 0.6 eV; formation energies were 0.5 eV off for Schottky and Frenkel pairs, nearly all in halides, and a like calculation of neutral oxygen vacancies was 0.8 eV off."}}, "run_times": {"this_property": ["Our DFT code, r²SCAN single point (24 atoms, 36 k-points): 19 s on 4 vCPUs (AMD EPYC).", "Our DFT code, HSE06 single point with band energies (24 atoms, 18 k-points, bands at 1 k-point): 94 s on 16 vCPUs (AMD EPYC).", "Our DFT code, r²SCAN single point with band energies (24 atoms, 64 k-points, bands at 4 k-points): 26 s on 4 vCPUs (AMD EPYC).", "Our DFT code, r²SCAN DFPT Γ-point phonons, permittivity and Born charges with their ground state (24 atoms, 36 k-points, further k-points of its own for the field's response): 2.2 min on 16 vCPUs (AMD EPYC).", "pydefect, finite-size charge corrections, 23 runs: 2 to 7 s each on 4 vCPUs, summing to 69 s.", "Its runs, timed or not, include those on the perfect crystal, and any on an element, but not those behind its hull of competing phases."]}}